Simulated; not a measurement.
{"what": "The passage of one N atom through graphene with a single C vacancy.", "series": ["Non-metal atoms through graphene with a single C vacancy (the atom changes)", "N atoms through openings in graphene (the opening changes)"], "method": "Plane-wave PAW DFT in VASP 6.6.1, with Gaussian smearing of 0.05 eV, and a correction of the energy for the cell's dipole. Structures, and every value that names no other method, are from r²SCAN+rVV10 on a shifted 2×2 k-mesh, at its own lattice constant. Structures, paths and vibrations are on quicker settings (450 eV, coarser grids and softer datasets), and the values under energies are single points at 500 eV. At each minimum and top the next lower total moment was tried too. So was the next higher, if the free guest and the empty sheet have that much, if moments were opposed, or if the gap for turning a spin was under 1.2 eV. Where a low-lying state had two or more unpaired electrons on separate atoms, one start with those opposed was tried as well. The values of HSE06+D3(BJ), rev-vdW-DF2, RPBE+D3(0) are single points at those structures, from r²SCAN+rVV10's lowest spin state and any of another total within 0.4 eV, and not their own minima or saddles. D3 is added by the library dftd3, with no three-body term. Each value under energies includes the change that r²SCAN+rVV10 gave on a shifted 4×4 k-mesh. The periodic cell is neutral, with one guest, and the sheet free-standing, with no substrate or field. Spin is collinear, with no spin–orbit coupling. Energies are static, with no zero-point or thermal terms, except where they say so.", "search": "The learned potential PET-MAD-S 1.6 proposed the structures: it dropped the atom on up to ten spots of each face (or of one, where they're alike) and put it at 16 random places in the sheet, all within 2.3 Å of the defect's middle. The minima and tops given here were then relaxed in r²SCAN+rVV10, with every atom free and the cell fixed, by our own optimiser. A hop's images were roughly relaxed across it, each with a spring to its proposed place, and its saddle was then converged with no spring. A saddle's order was tested only in the guest's own vibrations. The atom was also dropped into the widest channel in r²SCAN+rVV10 itself, and straight over the potential's best landing if that lay within the sheet and no other drop had reached it. The path is the lowest over all those hops, which may be joined through copies by symmetry. Hops that looked far lower than the highest weren't climbed. No path was tried on which the atom stays behind in place of one of the sheet's, or carries one away, so a lower route may exist.", "lab_check": "This kind missed its only measured barrier: r²SCAN+rVV10 gives 4.2 eV for H through flat graphene, four times the 1.0 eV that one lab infers for it (Sun et al., arXiv:1912.09220), perhaps of another process. H's binding to graphene is within 3% of a value inferred from its lifetime on graphite, and Si's bond in graphene's vacancy within 4% of its imaged length. Six of seven observed sites or moments are right. The exception is H on h-BN, which is seen on B in a thin film, and here rests unbonded. Nothing is checked for the chalcogenides, or for a barrier at a defect.", "known_errors": "The search can miss a lower path or minimum. Two random cases that were searched again, harder and from another seed, gave the same within 1 meV, which is too few to say how often. The cell's size is still untested for atoms. The other functionals are at the main one's lattice constant, so part of their spread is strain. In graphene and h-BN, RPBE gains about 0.8 eV for each Å by which the sheet's bonds lengthen in all, which can be most of a low barrier, and rev-vdW-DF2 a third of that. ", "definitions": "A minimum counts if the guest has pulled none of the sheet's atoms from its place and lies within 3.1 Å of the defect's axis, or else only where no other was found. A landing is the lowest such one that an atom dropped from that side relaxed into, which can lie within the sheet, or any lower one on the paths at over 0.5 Å from the middle on that side, if the way from there has the same top. A barrier is the path's top over that landing, so it leaves out the energy to get away again afterwards. The binding energy is the free atom's and the empty sheet's, less that of the deepest minimum that counts, which needn't lie on the path. A height is over the sheet's middle plane, as that lies about the atom. ", "empty_sheet": {"cell": "C71", "lattice_constant_A": 2.456, "faces_are_alike": true, "widest_straight_channel_radius_to_the_nuclei_A": 1.4, "buckling_A": 0.0, "cell_moment_muB": {"r²SCAN+rVV10": 2.0, "HSE06+D3(BJ)": 2.0, "rev-vdW-DF2": 1.85, "RPBE+D3(0)": 1.96}, "about": "It was relaxed from the lowest form that an earlier search, in our DFT code, had found from starts near the plain cut. One whose atoms have hopped to other sites could be lower.", "largest_move_as_the_opening_relaxed_A": 0.2}, "free_atom_moment_muB": {"r²SCAN+rVV10": 3.0, "HSE06+D3(BJ)": 3.0, "rev-vdW-DF2": 3.0, "RPBE+D3(0)": 3.0}, "outcome": "From above the atom relaxes as far as it does from below, so no barrier was found on the way in. What holds it back is the depth of its minimum. Another drop stopped further out, at a height of 1.6 Å and 8.0 eV higher in r²SCAN+rVV10, and the hop in from there wasn't climbed. In r²SCAN+rVV10 the opening holds the atom 11.2 eV more tightly than the perfect sheet's face does, so getting away costs more than passing.", "energies": {"barrier_from_above_eV": {"r²SCAN+rVV10": 0.0}, "binding_energy_eV": {"r²SCAN+rVV10": 11.66, "HSE06+D3(BJ)": 12.08, "rev-vdW-DF2": 11.98, "RPBE+D3(0)": 11.49}, "deepest_minimum_over_half_a_molecule_of_N₂_eV": {"r²SCAN+rVV10": -6.89, "HSE06+D3(BJ)": -7.21, "rev-vdW-DF2": -6.87, "RPBE+D3(0)": -6.46}, "deepest_minimum_over_an_adatom_on_the_perfect_sheet_eV": {"r²SCAN+rVV10": -11.21, "HSE06+D3(BJ)": -11.67, "rev-vdW-DF2": -11.2, "RPBE+D3(0)": -10.84}}, "agreement": {"binding_energy": "The 4 functionals span 0.59 eV (5% of r²SCAN+rVV10's value), and agree on the sign."}, "landing_from_above": {"height_A": 0.0, "nearest_neighbours_A": {"C": [1.41, 1.41, 1.41]}, "moment_in_the_guest's_paw_sphere_muB": 0.0, "guest_bader_charge_e": -1.32, "largest_move_of_a_sheet_atom_A": 0.2, "cell_moment_muB": 0}, "structures": {"about": "Cartesian positions in Å, from r²SCAN+rVV10, of the guest and then of 24 of the sheet's atoms about its way.", "cell": [[14.737, 0.0, 0.0], [-7.368, 12.762, 0.0], [0.0, 0.0, 14.0]], "empty": ["C 1.19 -0.51 0.00", "C -1.14 1.99 0.00", "C 0.15 1.28 0.00", "C -1.18 3.46 0.00", "C 1.15 -1.98 0.00", "C 2.40 -2.75 0.00", "C 2.46 0.05 0.00", "C 3.68 -0.68 0.00", "C 1.28 2.10 0.00", "C 2.53 1.46 0.00", "C 0.02 4.22 0.00", "C 1.25 3.53 0.00", "C 3.66 -2.09 0.00", "C 3.73 2.15 0.00", "C -3.73 -0.74 0.00", "C -3.72 -2.15 0.00", "C -2.50 -2.86 0.00", "C -2.50 -0.04 0.00", "C -1.37 -0.79 0.00", "C -3.65 2.10 0.00", "C -2.43 1.38 0.00", "C 0.00 -4.21 0.00", "C -1.28 -2.15 0.00", "C -0.02 -2.80 0.00"], "landing_from_above": ["N 0.00 0.00 0.00", "C 1.22 -0.70 0.00", "C -1.22 2.12 0.00", "C 0.00 1.41 0.00", "C -1.22 3.54 0.00", "C 1.22 -2.12 0.00", "C 2.45 -2.83 0.00", "C 2.44 0.00 0.00", "C 3.67 -0.71 0.00", "C 1.22 2.12 0.00", "C 2.46 1.42 0.00", "C 0.00 4.25 0.00", "C 1.22 3.54 0.00", "C 3.68 -2.13 0.00", "C 3.68 2.12 0.00", "C -3.67 -0.71 0.00", "C -3.68 -2.13 0.00", "C -2.45 -2.83 0.00", "C -2.44 0.00 0.00", "C -1.22 -0.70 0.00", "C -3.68 2.12 0.00", "C -2.46 1.42 0.00", "C 0.00 -4.25 0.00", "C -1.22 -2.12 0.00", "C 0.00 -2.84 0.00"]}, "run_times": ["r²SCAN+rVV10 relaxations of the perfect sheet's unit in VASP, at eight lattice constants (2 atoms): 292 s on 8 vCPUs (AMD EPYC).", "r²SCAN+rVV10 relaxation in VASP, with any trials of other spin states, 5 runs (71 to 72 atoms): 2,732 to 10,787 s each on 16 vCPUs (AMD EPYC, Intel Xeon).", "a search for resting places and paths, by the learned potential PET-MAD-S 1.6 (72 atoms): 193 s on 8 vCPUs (AMD EPYC).", "single points in VASP, with any trials of other spin states, by r²SCAN+rVV10, rev-vdW-DF2, RPBE+D3(0), 2 runs (71 to 72 atoms): 4,188 to 10,283 s each on 16 vCPUs (Intel Xeon).", "single points in VASP, with any trials of other spin states, by r²SCAN+rVV10, HSE06+D3(BJ), 2 runs (71 to 72 atoms): 5,513 to 6,520 s each on 32 vCPUs (AMD EPYC, Intel Xeon).", "single points in VASP, with any trials of other spin states, by r²SCAN+rVV10, rev-vdW-DF2, RPBE+D3(0), 2 runs (1 to 2 atoms): 185 to 362 s each on 8 vCPUs (AMD EPYC, Intel Xeon).", "single points in VASP, with any trials of other spin states, by r²SCAN+rVV10, HSE06+D3(BJ), 2 runs (1 to 2 atoms): 123 to 265 s each on 8 vCPUs (AMD EPYC, Intel Xeon).", "single points in VASP, with any trials of other spin states, by r²SCAN+rVV10 (1 atoms): 145 s on 8 vCPUs (AMD EPYC).", "r²SCAN+rVV10 relaxation in VASP, with any trials of other spin states (2 atoms): 235 s on 8 vCPUs (AMD EPYC)."]}